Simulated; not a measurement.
{"fragment": "NH2NH", "formula": "H3N2", "covered_by": "(MeCp)*, 3 in the cell, or 1.9 a nm²", "abbreviations": {"MeCp": "methylcyclopentadienyl, C6H7"}, "face": "Ir(111)", "about": "Part of a network of reactions for the thermal atomic layer deposition of Ir on itself. The slab was cut from the crystal at rev-vdW-DF2's lattice (a = 3.859 Å), and is 11.1 Å thick, with its lowest 67% of atoms held. In rev-vdW-DF2's tests of this slab with Cl, CO and an adatom, a finer k-mesh than the energies' moved an energy of adsorption by up to 0.02 eV (1.0%), a wider cell (where the site was the same) by 0.05 eV (2.3%), and more held layers by 0.06 eV (2.9%), where the percentages are of those energies' mean size.", "method": "Plane-wave PAW DFT in our DFT code. rev-vdW-DF2 made the structures and vibrations, from starts that learned potentials proposed, and r²SCAN+rVV10, optB88-vdW and RPBE are single points on those structures. optB88-vdW is close kin to rev-vdW-DF2, so their agreement shows little. RPBE has no dispersion, so it binds large fragments too weakly, to the slab and to each other. A star marks what is adsorbed. Energies are electronic, with no zero-point energy unless they say so. PET-MAD ran with D3 dispersion. The slab is Ir150, with its lowest 100 atoms held, in a cell of 1.61 nm² by 27.5 Å, with a dipole correction. Its k-mesh is 2×2 shifted for structures and 3×3 shifted for energies, which are extrapolated from a Gaussian smearing of 0.2 eV. Each energy had a search for lower electronic states. rev-vdW-DF2's also tested for a magnet, and the other methods have spin only where it found one. In a bond or a structure the slab's atoms are marked (s) and the layer's (l), and z is from the slab's highest atom under the layer alone. Atoms count as bonded within 1.22 times the sum of their covalent radii plus 0.1 Å, and hollows of different stacking aren't told apart. Wavenumbers are with the slab held still, so by the reduced mass the stretch of a bond to one of its atoms is too low, by up to about half where that atom is much the lighter. The layer is held still too, so the stretch of a heavy atom's bond to one of its light atoms can be several times too low. The layer's copies are spectators, and whatever the equation names is added to them. Every structure has that same count, which stay whole on the slab but are arranged anew, and its energy is taken against the layer alone, as its own search arranged it, which needn't be the lowest way. What is added can squeeze the spectators into the rest of a small cell, which can cost more than on a wide face at this coverage. Only a metal atom that is added, bare or in a complex, may bond to spectators, and not if one of its ligands is their like. Any other bond to one counts as another species, and so as another step. Whether such a layer would form, or last at a process's temperature, isn't tested here.", "the_layer_alone_in_rev-vdW-DF2": {"copies_by_their_bonds": {"C to 1 Ir (×5)": 3}}, "known_errors": ["Against 9 binding energies of H, O and small molecules on Ru, Rh and Ir, derived from measurements, the mean absolute error was 0.33 eV (29% of the mean size) in rev-vdW-DF2, 0.49 (43%) in r²SCAN+rVV10, 0.33 (29%) in optB88-vdW and 0.29 (25%) in RPBE. In rev-vdW-DF2, all of them were too strong. RPBE's error is mostly that of NH₃ and two alkanes, which it binds too weakly or not at all. In rev-vdW-DF2, 7 differences between them of over 0.2 eV (0.61 on average) were 25% off, and 100% had the right sign. So rev-vdW-DF2 missed our pass mark (0.2 eV and 25%, with differences under 50% off and 85% right in sign). Trends between faces are barely tested. No measured case had a halogen, a precursor or a large ligand, or was on Mo or a compound.", "That check is of clean faces. Among spectators only two values were checked, water's binding among O on Ru and CO's barrier to burning among O on Rh (with 0.44 of a layer, against the measured 0.5), and the mean absolute error was 0.18 eV (20% of the mean size) in rev-vdW-DF2, 0.33 (37%) in r²SCAN+rVV10, 0.18 (21%) in optB88-vdW and 0.27 (30%) in RPBE. These are too few for a pass.", "A lower arrangement may exist. A fragment that is no step's reactant has seldom had such a start.", "Of 161 random states and tops on covered faces, a search twice as long from another seed found one lower by over 0.1 eV for 29 (18%), by 1.12 eV at most, and only a higher one for 25. It found one for 1 of the 2 that had none.", "In 14 random cases with no spin in the narrower cells, VASP's r²SCAN+rVV10 gave the saddles' heights over their two ends within 0.008 eV of this program's on average (1.0% of their mean size), and 0.04 eV at worst."], "search": "The learned potential PET-MAD relaxed 73 starts, and then 48 changes to the lowest. Some were set aside, as it bonded to a spectator (2 starts). Another learned potential relaxed the lowest again. DFT relaxed 4 of the proposed structures.", "reaction": "2 NH3(g) → NH2NH* + 1.5 H2(g)", "its_energy_eV": {"covered": {"rev-vdW-DF2": 0.87, "r²SCAN+rVV10": 0.81, "optB88-vdW": 0.89, "RPBE": 2.07, "range": "1.26 eV, 109% of their mean size (0.08 eV without RPBE)", "signs": "agree"}, "clean": {"rev-vdW-DF2": 0.34, "r²SCAN+rVV10": 0.27, "optB88-vdW": 0.41, "RPBE": 1.41}}, "rise_from_the_clean_face_eV": {"rev-vdW-DF2": 0.53, "r²SCAN+rVV10": 0.53, "optB88-vdW": 0.49, "RPBE": 0.66, "range": "0.17 eV, 31% of their mean size (0.04 eV without RPBE)", "signs": "agree"}, "in_rev-vdW-DF2": {"bonded": "N to 2 Ir; N to 1 Ir", "bonded_on_the_clean_face": "N to 2 Ir; N to 1 Ir", "bonds_to_the_slab_Å": {"N1–Ir(s)": [2.11, 2.11], "N3–Ir(s)": [2.15]}, "own_bonds_Å": {"N1–H2": 1.03, "N1–N3": 1.45, "N3–H4": 1.03, "N3–H5": 1.03}, "bader_charge_e": -0.18, "bader_charges_e": {"N1": -0.65, "H2": 0.36, "N3": -0.66, "H4": 0.38, "H5": 0.38}, "work_function_eV": {"the_layer_alone": 4.01, "with_it": 3.51}, "wavenumbers_cm-1": "205 255 359 399 507 667 737 873 1027 1187 1265 1525 3246 3305 3350", "to_the_nearest_spectators_Å": ["H4–H(l) 2.68", "H5–H(l) 3.12", "H2–H(l) 3.18"], "structure_Å": "N1 0.00 0.00 1.46; H2 -0.55 -0.30 2.27; N3 1.21 0.71 1.84; H4 1.00 1.57 2.36; H5 1.85 0.09 2.36; Ir(s) 0.44 -1.31 -0.13; Ir(s) -0.93 1.03 -0.13; Ir(s) 1.89 1.09 -0.16; H(l) -1.10 3.23 2.61; H(l) 4.88 -0.64 2.51; H(l) -2.06 -3.09 2.49"}, "notes": ["Some of the clean face's values are from a cell of another width."], "run_times": ["a search for a fragment's layers with the learned potential PET-MAD (241 atoms): 2,875 s on 16 vCPUs (AMD EPYC).", "anneals by molecular dynamics, and relaxations with a learned potential, and not DFT (189 atoms): 151 s on one shared H100.", "relaxations with a learned potential, and not DFT, 2 runs (189 to 194 atoms): 2 s each on one shared H100.", "rev-vdW-DF2 relaxation of a slab in our DFT code, 8 runs (189 to 194 atoms): 233 to 1,189 s each on 16 vCPUs (AMD EPYC, Intel Xeon).", "a run of our DFT code that needed more memory, 3 runs (189 to 194 atoms): 253 to 504 s each on 16 vCPUs (AMD EPYC, Intel Xeon).", "rev-vdW-DF2 single point on a slab in our DFT code, with a search for lower electronic states, 3 runs (189 to 194 atoms): 799 to 916 s each on 32 vCPUs (AMD EPYC).", "a search for a fragment's poses with the learned potential PET-MAD (155 atoms): 310 s on 16 vCPUs (Intel Xeon).", "a search for a fragment's poses among spectators with the learned potential PET-MAD (194 atoms): 1,046 s on 16 vCPUs (AMD EPYC).", "r²SCAN+rVV10 single point on a slab in our DFT code, with a search for lower electronic states, 2 runs (189 to 194 atoms): 792 to 1,135 s each on 16 vCPUs (AMD EPYC, Intel Xeon).", "optB88-vdW single point on a slab in our DFT code, with a search for lower electronic states, 2 runs (189 to 194 atoms): 238 to 245 s each on 16 vCPUs (AMD EPYC).", "RPBE single point on a slab in our DFT code, with a search for lower electronic states, 2 runs (189 to 194 atoms): 256 to 714 s each on 16 vCPUs (AMD EPYC, Intel Xeon).", "rev-vdW-DF2 single point on a slab in our DFT code, with a search for lower electronic states (189 atoms): 169 s on 16 vCPUs (AMD EPYC).", "rev-vdW-DF2 force constants of an adsorbate by finite differences in our DFT code (194 atoms): 2,304 s on 16 vCPUs (Intel Xeon)."]}